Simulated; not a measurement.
{"film": "amorphous In–Ga–Zn oxide (In:Ga:Zn = 1:3:2)", "defect": "one added H", "method": "Plane-wave PAW DFT in VASP 6.6.1, with the potentials In_d, Ga_d_GW, Zn, O and H, at 450 eV, in a periodic amorphous cell of about 72 metal atoms, made self-consistent at the one k-point (¼, ¼, ¼). Each run begins with a rough one in PBEsol, which in a charged cell gives a BRMIX warning, as it starts from neutral atoms. Every run is a single point at a structure that r²SCAN relaxed in our DFT code, in a cell that a learned potential had quenched. A defect's structure is a minimum from a search about one site. It needn't be the lowest there, nor its charge the stable one. The cell has one defect for about 100 O, and a uniform background cancels any charge. Its O are matched to the perfect film's by the least movement, which also names any vacant site, and a distance from the defect is from the nearest of that site and its H. r²SCAN and LAK are meta-GGAs, and HSE06 is a screened hybrid. A shift is a core electron's binding energy, as XPS sees it, less its element's mean in the perfect cell. An initial-state shift has no hole, and is that of the depth of r²SCAN's 1s level, for the metals too. A shift with the hole comes from the cost in total energy of taking an electron from one atom's O 1s, In 3d, Ga 2p or Zn 2p shell and out of the cell, while the valence electrons relax, without spin, and the atoms and the other core electrons are held. That cost less the 1s level's depth is set against its mean over eight O, or two atoms of that metal, drawn at random from the perfect cell, and the difference is added to the initial-state shift. A defect's cell is aligned with the perfect one on the levels of the half of the atoms that lie furthest from the defect. The atoms described are any hydroxyl's O, the nearest metal to any H on metal and, where electrons are trapped, the nearby metal or pair of metals whose spheres gain most s electrons in r²SCAN. Beside an H, those must also match the metals that hold the electrons in our DFT code. If that leaves no O or no metal, the most changed one is added, which is that within 4 Å whose 1s level the defect moves most, up or down. In, Ga and Zn count as bonded to O within 2.65, 2.35 and 2.5 Å, and to H within 2.45, 2.2 and 2.25, and H to O within 1.3.", "film's_making": "The film is modelled by 8 cubic, periodic and stoichiometric cells of 168 atoms, with no surface and no hydrogen of their own. A learned potential cooled each from a melt, at 10 K/ps from 1,900 to 700 K, at no pressure. r²SCAN relaxed the cells to zero pressure, though a cube keeps a shear stress of about 1 GPa, and aged them: it put a vacancy (neutral, and +2) or a proton at each O, or a hydride beside each metal atom, relaxed, undid that and relaxed again, and kept any form that was over 0.04 eV lower with no O–O or metal–metal bond. A wider search can still find lower ones. A sputtered or ALD film isn't made so, and its structure may differ.", "known_errors": "An initial-state shift can have the wrong sign beside a defect: in our first 450 or so defects, r²SCAN's hole added 0.4 to 1.0 eV at a hydroxyl, and took 0.3 to 1.0 eV from a metal with trapped electrons, 0.2 ± 0.1 from a hydride's metal and 0.1 ± 0.2 from an O beside a vacancy. Beside a charged defect that was alone, with no free carriers, the shifts would be roughly 0.2 eV higher for each positive charge and lower for each negative one, which can be 100% of them, and that isn't added. The few drawn atoms leave the zero of the shifts with a hole unsure by about 0.04 eV, or 8% of a shift of 0.5 eV. In five defects' cells, a cutoff of 600 eV or four k-points moved r²SCAN's shifts by at most 0.01 eV, or 2% of their mean size. Between gases, such shifts were within about 5% of those of PySCF with all electrons, though each metal had only two or three gases. No larger cell was tried, and no second code has repeated a film.", "lab_check": "Against hydroxyls' measured O 1s shifts in eight crystalline hydroxides and oxyhydroxides, r²SCAN's were 14% (0.16 eV) off on average, mostly too small, which passes our bar of 25%. LAK's and HSE06's were 12% off. In amorphous InGaZnO₄, ZnGa₂O₄ and ZnAl₂O₄, seven separations of O 1s from a metal's line, less the same in that metal's own oxide, were 92% (0.23 eV) off in r²SCAN, which misses that bar, though the sources themselves scatter by 0.1 to 0.3 eV. The shifts of metal–metal bonds in GaSe and InSe had the right sign and were 33% too small, but are too few for a test. No shift at a vacancy or a hydride was checked.", "series": "XPS shifts: added H atoms in amorphous In–Ga–Zn oxide (In:Ga:Zn = 1:3:2)", "cell": {"name": "cell 2, site 85", "atoms_with_no_defect": "In12 Ga36 Zn24 O96", "side_Å": 12.81, "film's_density_g/cm³": 5.48}, "charge": "+1", "hydrogen_is": "a hydroxyl", "atoms_within_4_Å_of_the_defect_or_described_below,_by_their_numbers_in_this_cell,_xyz_in_Å": "H 168: 0.00 0.00 0.00; O 78: 0.27 -0.55 -0.75; O 99: -0.56 2.22 -0.52; O 110: 0.04 -1.23 2.02; Zn 69: -1.77 -0.67 1.49; In 10: 0.23 0.97 -2.21; Zn 54: 1.07 -2.21 0.11; Zn 59: 1.75 -0.15 2.01; O 124: 1.83 1.61 1.21; Zn 58: -1.48 -1.58 -1.66; O 85: -2.74 -0.93 -0.24; Ga 39: 0.55 2.85 0.77; O 166: -2.16 1.12 1.89; O 131: -1.94 0.47 -2.46; O 143: -0.72 -3.09 -0.47; O 125: 2.59 -1.65 1.15; O 129: 2.39 1.80 -1.58; Ga 14: -3.48 0.39 -1.29; Ga 29: -2.20 3.05 -0.54; O 115: 1.51 -0.11 -3.55", "atoms": [{"line": "O 1s of atom 78", "is": "a hydroxyl's O", "neighbours_(and_how_many_O_each_metal_has)": "Zn at 2.03 Å (5 O), In at 2.11 Å (6 O), Zn at 2.23 Å (6 O); H at 0.967 Å", "from_the_defect_Å": 0.97, "in_the_perfect_film": "Zn at 1.94 Å (4 O), In at 2.05 Å (6 O), Zn at 2.07 Å (6 O), Zn at 2.14 Å (5 O)", "moved_from_there_Å": 0.31, "initial-state_shift_in_r²SCAN_eV": 0.78, "of_which_the_change_from_the_perfect_film_eV": 1.49, "shift_with_the_hole_eV": {"r²SCAN": 1.41, "LAK": 1.54, "HSE06": 1.42}}, {"line": "Zn 2p of atom 69", "is": "the most changed metal within 4 Å", "neighbours": "O at 1.87, 1.97, 1.99 and 2.00 Å; nearest metal Zn at 3.08 Å", "from_the_defect_Å": 2.41, "in_the_perfect_film": "O at 1.94, 1.95, 1.99, 2.14 and 2.41 Å; nearest metal Zn at 2.91 Å", "moved_from_there_Å": 0.64, "initial-state_shift_in_r²SCAN_eV": 0.08, "of_which_the_change_from_the_perfect_film_eV": 0.6, "shift_with_the_hole_eV": {"r²SCAN": -0.06, "LAK": -0.13, "HSE06": -0.04}}], "other_atoms_within_4_Å": {"columns": "the atom (and its neighbours), its distance from the defect in Å, its initial-state shift in r²SCAN, and the change in that from the perfect film, in eV", "rows": ["O 99 (InGa2) 2.35 0.21 0.20", "O 110 (GaZn3, was GaZn2) 2.36 0.16 0.44", "In 10 (6 O) 2.42 0.05 0.36", "Zn 54 (5 O, was 4 O) 2.46 -0.15 0.21", "Zn 59 (4 O) 2.67 0.03 0.17", "O 124 (InGaZn2) 2.72 0.00 0.01", "Zn 58 (6 O) 2.73 -0.16 0.31", "O 85 (GaZn3) 2.90 -0.16 0.33", "Ga 39 (4 O) 3.00 -0.16 0.08", "O 166 (Ga2Zn) 3.08 -0.22 0.20", "O 131 (InGaZn2) 3.17 0.17 0.32", "O 143 (InGaZn2) 3.21 0.15 0.33", "O 125 (GaZn2) 3.28 -0.39 0.11", "O 129 (In2GaZn) 3.38 -0.10 0.02", "Ga 14 (4 O) 3.73 0.45 0.24", "Ga 29 (4 O) 3.80 0.14 0.08", "O 115 (InGaZn) 3.86 -0.38 0.13"]}, "initial-state_shifts_in_r²SCAN_of_the_cell's_95_O_other_than_a_hydroxyl's": {"mean_change_from_the_perfect_film_of_the_10_within_4_Å_eV": 0.21, "greatest_eV": {"here": 1.12, "at_the_same_sites_in_the_perfect_film": 1.16}, "number_over_+0.8_eV": {"here": 2, "at_the_same_sites_in_the_perfect_film": 2}}, "rough_addition_to_the_shifts_beside_the_defect_if_it_were_alone,_with_no_background_or_free_carriers,_as_a_point_charge_in_the_film's_calculated_static_permittivity_eV": 0.23, "mean_seconds_for_one_hole_on_16_vCPUs,_with_the_last_two_starting_from_r²SCAN's_orbitals": {"the start in PBEsol": 284, "r²SCAN": 510, "LAK": 490, "HSE06": 3314}, "run_times": ["r²SCAN ground state, with core levels and field gradients, in VASP, 2 runs (168 to 169 atoms): 660 to 1,004 s each on 16 vCPUs (AMD EPYC, Intel Xeon).", "single points with a core hole in r²SCAN, then LAK, then HSE06, in VASP, 2 runs (169 atoms): 3,183 to 6,016 s each on 16 vCPUs (Intel Xeon).", "LAK ground state, with core levels and field gradients, in VASP (169 atoms): 600 s on 16 vCPUs (AMD EPYC).", "HSE06 ground state, with core levels and field gradients, in VASP (169 atoms): 3,232 s on 16 vCPUs (Intel Xeon)."]}